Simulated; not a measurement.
{"formula": "SrYbSi4N7", "space_group": "P6_3mc", "property": "a calculation that gave no result", "of": {"calculation": "a switching path"}, "method": {"name": "a switching path, for the crystal as relaxed in r²SCAN", "program": "The DFT code for the ground state"}, "notes": ["The remaining notes are on the crystal's structure and ground state.", "r²SCAN binds trivalent Yb too weakly, by about 0.6 eV for each Yb atom beyond its usual error, and divalent YbCl₂ by 0.4, in our tests against measurement. It also puts Yb's filled 4f levels too high, which narrows the gap of a compound of divalent Yb or closes it.", "Beside the open 4f shell of trivalent Ce, Eu or Yb, the gap in r²SCAN usually opens at the 4f levels, and was 4 to 8 times too narrow in our tests on five oxides.", "r²SCAN can choose the wrong magnetic order, or give one to a crystal that really has none."], "caution": "The crystal's structure or ground state is in some doubt; see the notes after the results.", "structure": {"cell": {"a": 5.981, "c": 9.756}, "sites": [["Sr", "2b", "1/3", "2/3", 0], ["Yb", "2b", "1/3", "2/3", 0.3707], ["Si", "2a", 0, 0, 0.4464], ["Si", "6c", 0.1737, 0.8263, 0.6804], ["N", "2a", 0, 0, 0.2556], ["N", "6c", 0.154, 0.846, 0.5065], ["N", "6c", 0.4893, 0.5107, 0.7337]], "relaxed_in": "r²SCAN", "starting_structure": "a calculated one from the Materials Project"}, "ground_state": {"method": "r²SCAN", "program": "dft", "energy_above_hull_meV_per_atom": 0, "magnetic_order": "ferromagnetic", "kind_of_order_is_decided_in_this_method": false}, "notes_on_the_results": {"notes": ["The polarisation would be the change from a reference, a non-polar structure halfway to the reversed crystal, and each one that DFT was given couldn't be relaxed, or changed too far as it relaxed. The search found only far references, which take a large shear, or a shift of over 1.2 Å for some atom or 0.56 Å as a root mean square. A real crystal may well not switch by so long a route. Of three far references that were found, DFT was given only the one that a learned potential, PET-OMat, chose after relaxing each itself. No value here is the potential's.", "The remaining notes are on the crystal's structure and ground state.", "The magnetic order is undecided, since the lowest states are too close to rank with confidence.", "The gap depends on the order: in r²SCAN and on the same k-points, another state, with opposed spins and no net moment, has a gap that is 0.11 eV wider."]}, "run_times": {"this_calculation": ["The learned potential PET-OMat, screening of polarisation-switching paths (26 atoms, 3 paths): 21 s on 4 vCPUs (Intel Xeon).", "r²SCAN relaxation, 3 runs (26 atoms, spin-polarised): from 18 s (48 k-points, 2 steps) to 2.0 min (75 k-points, 21 steps) on 16 vCPUs (AMD EPYC), summing to 4.0 min.", "r²SCAN single point (26 atoms, 120 k-points, spin-polarised): 35 s on 16 vCPUs (AMD EPYC).", "Together these used 74 vCPU-minutes."]}}